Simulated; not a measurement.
{"property": "how strain changes a point defect's energies", "host": "L1₂ Al3Sc", "formula": "Al3Sc", "defect": "Be on a site of Sc", "symbol": "Be_Sc", "method": "Plane-wave PAW DFT, in a supercell of 108 sites with 6×6×6 k-points, Methfessel–Paxton smearing of 0.2 eV and the defect's own symmetry, at 0 K and without vibrations, dispersion or spin–orbit coupling. It started on that site and was rattled and relaxed, and no other site was searched. PBEsol relaxed the atoms to 0.005 eV/Å without strain, and to 0.01 at each strain of the series. r²SCAN and RPBE each moved the atoms again, without strain. Each method has its own lattice and elastic constants, and its cutoff's middle is 390 eV in PBEsol, 450 eV in r²SCAN and 390 eV in RPBE. Each relaxed cell was searched for lower electronic states of that symmetry. A strained one starts from the unstrained structure and magnetic order, so another form may come lower under strain. Dipoles come from the stress less the perfect supercell's, averaged over the defect's own symmetry.", "known_error": "On about 4×4×4 k-points the main method (PBEsol, or RPBE in Fe, Co and Ni) missed 63 measured volumes of solutes and vacancies in elemental metals by just over 25% of their mean size on average, with every clear sign right, which narrowly fails a mark that was set beforehand. It was worst in iron and for both vacancies that were checked, whose contractions came out about twice the measured ones. No compound was checked. The series' departures from straight lines depend on the k-mesh, and are unsure.", "definitions": "Strain and stress are positive in tension. The conventional cell's a lies along x and its b in the plane of x and y, and tensors are listed as xx, yy, zz, yz, xz and xy. The elastic dipole is minus the formation energy's slope in the strain, with the atoms' chemical potentials fixed. The relaxation volume is that energy's slope in the pressure, where 1 Å³ is 6.24 meV/GPa. It's the crystal's change of volume at a fixed number of sites. An atom's listed neighbours are only its nearest, and may leave out bonds that are over about a tenth longer. Under biaxial strain the crystal is a film on the named plane with a free face, and under uniaxial stress a bar along the named direction with free sides, both by linear elasticity. Slopes are for the printed orientation under each equivalent plane or direction. The series takes at each sign the one that lowers the energy most, as if the defect could turn.", "notes": [], "host_crystal": {"space_group": "Pm-3m", "a_b_c_Å": {"PBEsol": [4.071, 4.071, 4.071], "r²SCAN": [4.086, 4.086, 4.086], "RPBE": [4.138, 4.138, 4.138]}, "volume_per_atom_Å3": {"PBEsol": 16.87, "r²SCAN": 17.06, "RPBE": 17.71}, "bulk_modulus_GPa": {"PBEsol": 92, "r²SCAN": 94, "RPBE": 83}, "elastic_constants_in_PBEsol_GPa": {"C11": 192, "C12": 42, "C44": 78}}, "structure_in_PBEsol": {"point_group_within_0.04_Å": "4mm", "in_words": "One Be has 4 Al at 2.50 Å, and lies 0.56 Å from a site of Sc, which in the perfect crystal has 12 neighbours at a mean 2.88 Å.", "nearest_atoms_Å": ["Be 0.00 0.00 0.00", "Al 0.00 1.46 2.03", "Al 2.03 1.46 0.00", "Al 0.00 1.46 -2.03", "Al -2.03 1.46 0.00"]}, "Bader_charges_and_volumes_in_PBEsol": "Be +0.24 e and 10.4 Å³; the perfect host's Al -0.36 e and 18.4 Å³; the perfect host's Sc +1.09 e and 12.2 Å³", "elastic_dipole_eV": {"PBEsol": [-2.6, -1.7, -2.6, 0.0, 0.0, 0.0], "r²SCAN": [-3.4, -3.1, -3.4, 0.0, 0.0, 0.0], "RPBE": [-2.7, -1.6, -2.7, 0.0, 0.0, 0.0]}, "relaxation_volume_Å3": {"PBEsol": -4.0, "r²SCAN": -5.7, "RPBE": -4.5}, "slopes_of_the_formation_energy": {"meV_per_%_of_biaxial_strain": {"(0 0 1), (1 0 0)": {"PBEsol": 32, "r²SCAN": 51, "RPBE": 31}, "(0 1 0)": {"PBEsol": 44, "r²SCAN": 56, "RPBE": 47}}, "meV_per_%_of_strain_under_uniaxial_stress": {"[1 0 0], [0 0 1]": {"PBEsol": 18, "r²SCAN": 23, "RPBE": 19}, "[0 1 0]": {"PBEsol": 8, "r²SCAN": 19, "RPBE": 6}}}, "agreement_of_the_methods": "Each of the defect's volumes and slopes has 3 methods. Of the 5 that aren't close to zero, they agree on every sign, and their range is a median 29% of the largest size.", "series_in_PBEsol": {"hydrostatic_pressure": {"volume_change_%": [-1.5, 0.0, 1.5], "pressure_GPa": [1.42, 0.0, -1.33], "defect": {"change_in_formation_energy_meV": [-37, 0, 32], "mean_distance_from_Be_to_its_4_nearest_Al_Å": [2.516, 2.497, 2.481]}}, "biaxial_strain_on_(0 0 1)_unless_another_is_named": {"strain_%": [-2.0, -1.0, 0.0, 1.0, 2.0], "stress_GPa": [-4.75, -2.26, 0.0, 2.05, 3.88], "volume_change_per_unit_strain": 1.56, "defect": {"plane": ["(0 1 0)", "(0 1 0)", null, "(0 0 1)", "(0 0 1)"], "change_in_formation_energy_meV": [-122, -52, 0, 23, 32], "mean_distance_from_Be_to_its_4_nearest_Al_Å": [2.49, 2.493, 2.497, 2.477, 2.46]}}, "uniaxial_stress_along_[1 0 0]_unless_another_is_named": {"strain_%": [-1.0, 0.0, 1.0], "stress_GPa": [-1.79, 0.0, 1.74], "volume_change_per_unit_strain": 0.64, "defect": {"direction": ["[1 0 0]", null, "[0 1 0]"], "change_in_formation_energy_meV": [-22, 0, 3], "mean_distance_from_Be_to_its_4_nearest_Al_Å": [2.497, 2.497, 2.477]}}}, "run_times": ["PBEsol relaxation, in the DFT code (108 atoms): 26 s on 32 vCPUs (AMD EPYC 9755).", "PBEsol relaxation and search for lower states of the perfect supercell, in the DFT code (108 atoms): 32 s on 32 vCPUs (AMD EPYC).", "PBEsol relaxation and search for lower states, in the DFT code, in which at least one calculation stopped for want of memory (108 atoms): 799 s on 32 vCPUs (AMD EPYC 9755).", "PBEsol relaxation and search for lower states, in the DFT code (108 atoms): 1,008 s on 32 vCPUs (Intel Xeon).", "PBEsol relaxations and searches for lower states under strain of the perfect supercell, in the DFT code, 5 runs (108 atoms): 64 to 226 s each on 32 vCPUs (AMD EPYC).", "PBEsol relaxations and searches for lower states under strain, in the DFT code, in which at least one calculation stopped for want of memory, 3 runs (108 atoms): 319 to 826 s each on 32 vCPUs (AMD EPYC, Intel Xeon).", "PBEsol relaxations and searches for lower states under strain, in the DFT code, 3 runs (108 atoms): 1,392 to 2,555 s each on 32 vCPUs (AMD EPYC, Intel Xeon).", "r²SCAN relaxation and search for lower states of the perfect supercell, in the DFT code (108 atoms): 53 s on 32 vCPUs (AMD EPYC).", "r²SCAN relaxation and search for lower states, in the DFT code (108 atoms): 329 s on 32 vCPUs (AMD EPYC).", "RPBE relaxation and search for lower states of the perfect supercell, in the DFT code (108 atoms): 46 s on 32 vCPUs (AMD EPYC).", "RPBE relaxation and search for lower states, in the DFT code (108 atoms): 219 s on 32 vCPUs (Intel Xeon)."]}